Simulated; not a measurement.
{"formula": "Au6Zn6Ga", "space_group": "P6/mmm", "property": "plasma frequency and Fermi velocity", "method": {"name": "r²SCAN", "program": "The DFT code and BoltzTraP2 26.3.1", "known_error": "In our tests on 28 metals, its plasma frequencies missed the measured ones by 13% in the median and were mostly too high, most of all in the magnets Fe and FeSn, at 1.7 and 2.6 times the measured."}, "notes": ["BoltzTraP2 interpolated the bands from 216 irreducible k-points. The sums over the Fermi surface are at 300 K, without spin–orbit coupling. The plasma frequency is Drude's, unscreened. All electrons are taken to have one mean free path λ, which isn't calculated. Correlations that make electrons heavier are left out."], "values": {"plasma_frequency_eV": 6.21, "rms_fermi_velocity_1e5_m_per_s": 9.69, "resistivity_times_mean_free_path_1e-16_ohm_m2": 14.0, "lowest_plasma_frequency_eV": 6.2, "highest_plasma_frequency_eV": 6.22, "resistivity_times_mean_free_path_along_best_axis_1e-16_ohm_m2": 13.5, "resistivity_times_mean_free_path_along_worst_axis_1e-16_ohm_m2": 15.0}, "structure": {"cell": {"a": 5.23, "c": 8.971}, "sites": [["Au", "2c", "1/3", "2/3", 0], ["Au", "2d", "1/3", "2/3", 0.5], ["Au", "2e", 0, 0, 0.3355], ["Zn", "6i", 0.5, 0, 0.2495], ["Ga", "1a", 0, 0, 0]], "relaxed_in": "r²SCAN", "starting_structure": "a calculated one from the Alexandria database"}, "ground_state": {"method": "r²SCAN", "program": "dft", "energy_above_hull_meV_per_atom": 93, "magnetic_order": "none"}, "notes_on_the_results": {"notes": ["The plasma frequency is 6.20 eV in the ab plane and 6.22 along c, with a root mean square of 6.21. On their own k-mesh, these sums have 0.26 states per eV and atom at the Fermi level.", "The resistivity times λ is 13.5 × 10⁻¹⁶ Ω m² in the ab plane and 15.0 along c, with a harmonic mean of 14.0."]}, "run_times": {"this_property": ["r²SCAN single point with band energies (13 atoms, 320 k-points, bands at 48 k-points): 41 s on 4 vCPUs (Intel Xeon).", "r²SCAN single point with band energies, 4 runs (13 atoms, 320 k-points): from 13 s (bands at 216 k-points) to 46 s (bands at 320 k-points) on 16 vCPUs (Intel Xeon), summing to 1.8 min.", "BoltzTraP2, band interpolation and Boltzmann transport, 3 runs (13 atoms, 6 bands): from 10 s (48 irreducible k-points) to 12 s (216 irreducible k-points) on 4 vCPUs (AMD EPYC), summing to 33 s.", "Together these used 34 vCPU-minutes."]}}